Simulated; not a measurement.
{"formula": "Sr2LaPt", "space_group": "P4/nmm", "property": "surface energy and work function", "of": {"face": "(1 0 0)", "termination": "Sr2LaPt, with Sr2LaPt at 2.11 Å beneath it as cut"}, "method": {"name": "r²SCAN on a slab", "program": "dft", "known_error": "In our r²SCAN tests, work functions were 0.2 eV too low on average and up to 0.7 (37 faces of 16 crystals), and five elements' mean surface energies within 21% of measurement; compounds' are untested."}, "notes": ["The surface stress is rough: in our test on one face of a metal, it went from 0.8 to 1.9 N/m with the mesh and the thickness.", "The cut breaks 12.7 Sr–Sr (4.22 to 4.35 Å) and 5.1 La–Pt (2.99 Å) bonds per nm², for the two new faces together.", "The slab is bare and stoichiometric. A learned potential (PET-OMat) chose its cut and starting positions, from which r²SCAN relaxed it. A reconstruction may have been missed, and no other thickness was tried.", "The values leave out spin–orbit coupling."], "structure": {"origin_choice": 2, "cell": {"a": 4.224, "c": 18.621}, "sites": [["Sr", "2c", 0.25, 0.25, 0.0845], ["Sr", "2c", 0.25, 0.25, 0.7454], ["La", "2c", 0.25, 0.25, 0.4244], ["Pt", "2c", 0.25, 0.25, 0.5837]], "relaxed_in": "r²SCAN", "starting_structure": "a calculated one from the Alexandria database", "slab": {"atoms": 24, "thickness_A": 12.7, "surface_cell": {"a": 4.22, "b": 18.62, "gamma": 90.0}}}, "values": {"surface_energy_J_per_m2": 0.65, "work_function_eV": 2.68, "tensile_surface_stress_averaged_over_directions_N_per_m": 0.1, "outer_atoms_move_out_from_slab_middle_A": {"Sr": 0.0, "La": -0.19, "Pt": -0.13}}, "ground_state": {"method": "r²SCAN", "program": "dft", "energy_above_hull_meV_per_atom": 10, "magnetic_order": "none"}, "run_times": {"this_property": ["The learned potential PET-OMat, first guess at the structure, which DFT may not use (8 atoms): 10 s on 4 vCPUs (AMD EPYC).", "The learned potential PET-OMat, screening and relaxations of candidate slabs, 3 runs (at most 112 atoms): from 21 s (1 face) to 2.3 min (13 faces) on 16 vCPUs (AMD EPYC), summing to 3.1 min.", "r²SCAN relaxation in a fixed cell, 5 runs (cell with vacuum): from 16 s (8 atoms, 81 k-points, 4 steps) to 86 s (24 atoms, 18 k-points, 5 steps) on 16 vCPUs (Intel Xeon), summing to 4.3 min.", "r²SCAN single point, 5 runs (8 atoms): from 38 s (169 k-points, cell with vacuum) to 88 s (624 k-points) on 4 vCPUs (Intel Xeon), summing to 4.7 min.", "r²SCAN single point, 3 runs (24 atoms, 39 k-points, cell with vacuum): 52 to 68 s each on 16 vCPUs (Intel Xeon), summing to 3.1 min.", "Together these used 3.1 vCPU-hours.", "These runs were for 5 cuts of its faces together."]}}